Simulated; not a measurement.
{"formula": "YZr2Pd9", "space_group": "P4/mmm", "property": "optical response and colour of a metal", "method": {"name": "r²SCAN", "program": "dft", "known_error": "In our tests on 21 metals, its reflectance near 633 nm missed the measured one by 4 percentage points in the median, but by 19 to 28 in copper, TiN and AuAl₂, and in an earlier test by 38 in VN."}, "notes": ["The spectrum is that of independent particles, without local fields or spin–orbit coupling. The free electrons' damping isn't calculated, but taken as 0.1 eV. The transitions between bands are smeared by 0.1 eV, and their lifetimes, which would smooth peaks and dips, are left out.", "A reflectance is a flat surface's at normal incidence, and the colour is that of its mirror reflection in daylight. They and ε are means over polarisations. The film is free-standing and has that mean ε, and the sunlight is AM1.5G. The sphere is far smaller than the wavelength, and a value for a range is a mean over photon energy.", "The lowest plasmon is taken as the first energy at which ε₁ rises through zero with an ε₂ under 2, or under 5 if that zero is sharp. The strongest peak of energy loss can lie far higher."], "structure": {"cell": {"a": 4.023, "c": 12.113}, "sites": [["Y", "1a", 0, 0, 0], ["Zr", "2g", 0, 0, 0.3337], ["Pd", "1c", 0.5, 0.5, 0], ["Pd", "2e", 0, 0.5, 0.5], ["Pd", "2h", 0.5, 0.5, 0.3374], ["Pd", "4i", 0, 0.5, 0.1748]], "relaxed_in": "r²SCAN", "starting_structure": "a calculated one from the Alexandria database"}, "values": {"unscreened_plasma_energy_of_free_electrons_eV": 3.53, "least_unscreened_plasma_energy_over_polarisations_eV": 3.36, "polarisation_of_plasmon_and_onset": "none, as they are those of the mean ε", "lowest_plasmon_eV": 0.68, "interband_onset_eV": null, "width_of_clear_window_above_plasmon_eV": 0.04, "reflectance_percent": {"450 nm": 65, "550 nm": 63, "633 nm": 59, "650 nm": 58}, "permittivity_at_633_nm": {"ε1": 32, "ε2": 35}, "interband_ε2": {"0.5 eV": 1.7, "0.75 eV": 1.2, "1 eV": 3.9, "1.25 eV": 6.3, "1.5 eV": 14, "2 eV": 37, "3 eV": 18, "5 eV": 9.2}, "colour_CIELAB": {"L*": 83, "a*": -2, "b*": -2, "C*": 3}, "sunlight_absorbed_by_an_opaque_piece_percent": 46, "daylight_through_a_10_nm_film_percent": 8, "width_of_hyperbolic_range_eV": 0.0, "absorption_of_a_small_sphere_in_water_um2_per_um3": {"400 to 700 nm": 7.8, "700 to 1350 nm": 1.3}, "mean_interband_ε2_from_800_to_2500_nm": 5.0}, "ground_state": {"method": "r²SCAN", "program": "dft", "energy_above_hull_meV_per_atom": 0, "magnetic_order": "none"}, "notes_on_the_results": {"notes": ["The free electrons' plasma energy is 3.53 eV (3.6 across c and 3.4 along c). With the transitions between bands, the lowest plasmon lies at 0.68 eV, where the mean ε₁ rises through zero and ε₂, with the free electrons' part, is 4.7. With such a loss a zero counts only if its width is under a fifth of its energy, and this one's width is 0.10 eV, which depends on the assumed damping. By axis, the lowest plasmons are: 0.68 eV across c and 0.69 eV along c.", "Up to 8 eV, the mean ε₂ of the transitions between bands has a local peak of 46 at 2.2 eV. It is already over 1 at 0.3 eV, the lowest energy that is looked at, so no onset is given. It stays under 1 from the plasmon up to 0.72 eV, which is a clear window of 0.04 eV, less than the transitions are smeared by.", "Between 0.5 and 5 eV, a small sphere of it in water absorbs with its most prominent peak at 0.65 eV, where its cross-section for each volume is 13 μm² per μm³ and ε is −4.4 + 5.2i for the polarisation that absorbs most. By 5 eV that cross-section has risen further, to 56. The sphere's plasmon needs ε₁ near −3.5 and a small ε₂.", "From 3.36 eV to 3.50 eV, ε₁ is negative for one polarisation and positive for another. But to count as hyperbolic it has to be larger in size than ε₂ in both, and no such range is 0.05 eV wide. Within that stretch it comes nearest at 3.44 eV, where ε is −0.39 + 18i across c and 0.39 + 18i along c."]}, "run_times": {"this_property": ["r²SCAN single point with independent-particle optics (12 atoms, 324 k-points, 162-point k-mesh for the optics, 218 bands, k·p interpolation between the k-points): 1.9 min on 4 vCPUs (Intel Xeon 6975P-C)."]}}